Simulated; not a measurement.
{"formula": "Zr4C3Sb", "space_group": "P6_3/mmc", "property": "Mössbauer parameters", "of": {"nucleus": "121Sb"}, "method": {"name": "r²SCAN", "program": "dft", "known_error": "In our tests its isomer shifts missed 16 measured ones by 0.5 mm/s on average, and its quadrupole couplings missed 83 measured ones of various elements, three of them Sb's, by 10% in the median."}, "notes": ["The parameters are for atoms at rest. Velocities are for the γ ray of 37.13 keV. The coupling is eQVzz, for the ground level's tabulated quadrupole moment Q of −543 mb (Stone, IAEA, INDC(NDS)-0833, 2021).", "The isomer shift is against InSb, from the density at the nucleus by a straight line that is fitted to the measured shifts of 16 sites. In our tests that line put InSb itself at +0.47 mm/s, and not at zero. How well it ranks similar crystals hasn't been tested.", "Spin–orbit coupling is left out, which can move the gradients at and beside Sb. In our tests it moved some heavy elements' by next to nothing, and Bi's in Bi₂Se₃ by over half."], "structure": {"cell": {"a": 3.388, "c": 24.919}, "sites": [["Zr", "4e", 0, 0, 0.157], ["Zr", "4f", "1/3", "2/3", 0.0524], ["C", "2a", 0, 0, 0], ["C", "4f", "1/3", "2/3", 0.6105], ["Sb", "2c", "1/3", "2/3", 0.25]], "relaxed_in": "r²SCAN", "starting_structure": "a guess, made by putting other elements into a known structure and scaling its cell"}, "values": {"sites": {"Sb": {"isomer_shift_mm_per_s": 0.12, "quadrupole_coupling_mm_per_s": 10.48, "Vzz_1e21_V_per_m2": -23.9, "asymmetry": 0, "Vzz_axis": "along c"}}}, "ground_state": {"method": "r²SCAN", "program": "dft", "energy_above_hull_meV_per_atom": 1, "magnetic_order": "none"}, "notes_on_the_results": {"notes": ["By Löwdin's projections, Sb's valence shell holds 1.60 s and 3.57 p electrons, of which the p orbital along the axis of Vzz holds 1.35 electrons, and the two across it 1.11 each on average. These counts move charge from anions to cations, so they compare only between sites with like neighbours, and to about 0.03 electron. In our tests such counts followed large changes of a gradient, but not always those of about 10%. In a few test crystals an s electron was worth about −19 mm/s of shift, and a p electron +1."]}, "run_times": {"this_property": ["r²SCAN single point with electric field gradients (16 atoms, 1,083 k-points): 12 s on 16 vCPUs (AMD EPYC).", "r²SCAN single point with electric field gradients (16 atoms, 450 k-points): 20 s on 4 vCPUs (AMD EPYC).", "r²SCAN single point (16 atoms, 450 k-points): 37 s on 4 vCPUs (AMD EPYC).", "Together these used 7.0 vCPU-minutes."]}}